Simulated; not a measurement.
{"material": "amorphous Al₄₈La₃₄Hf₁₈ oxynitride with 48% N", "family": "amorphous high-κ oxides", "design": {"base": "Al", "second": "Hf", "second_percent": 18, "third": "La", "third_percent": 34, "fourth": null, "fourth_percent": 0, "nitrogen": 48}, "nominal_atomic_percent": {"Al": 21.03, "Hf": 7.89, "La": 14.9, "N": 26.97, "O": 29.22}, "method": "One cell of this glass, which learned potentials quenched from the melt and DFT then relaxed. One cell's values scatter about the glass's. Springs kept the hot anions from pairing. So fast a quench leaves more disorder than a real glass has, and the composition may really crystallise or unmix. VASP then calculated the cells in r²SCAN+rVV10 at one k-point, without spin. A cell counts as relaxed if no force is over 0.15 eV/Å. A learned potential proposes how the ions follow a strain or a field, and directions in which it slides are pinned. That can leave one cell's modulus a fifth too high. The moduli are Voigt's averages, an upper bound. Neighbours are counted within 1.32 times the cation's usual distance to its three nearest anions, and their means are over the cations. The mean bond length averages each kind of bond's median. The formation energy is from the elements' crystals and molecules, whose runs had their own cutoff and k-meshes, with no correction. The electrons' responses are plain r²SCAN's. The spectrum is of independent electrons on a finer mesh, with the empty bands raised by HSE06's shift. Tauc's line is fitted where α is 30,000 to 200,000 per cm, and no gap is given where it ends well below the cells' lowest transitions. The index is at 633 nm, from ε∞ in a finite field, with that spectrum's dispersion.", "check_against_measurements": {"summary": "Against measurements on dense films and bulk glasses of oxides and oxynitrides, this method's mean error, and its root-mean-square error in a change, were: density 1% low and 5% (45 cases); Young's modulus 18% low and 21% (29 cases); index 1% high and 3% (34 cases); dielectric constant κ 3% low and 37% (76 cases); Tauc gap 13% low and 23% (31 cases, and 1 with no value). Over amorphous materials of all sorts, they were 1% high and 2% for 50 bond lengths, and 1% high and 13% for 53 coordination numbers. No formation energy or thermal conductivity was compared.", "properties": {"density": {"bar": "met", "least_change_taken_as_resolved": "12%"}, "Young's modulus": {"bar": "missed, with an error in a change of 21% (23% among films), against a bar of 11% and 64% for predicting no change", "least_change_taken_as_resolved": "26%"}, "refractive index": {"bar": "missed, with an error in a change of 4.1% among films, against a bar of 3.5% and 19% for predicting no change", "least_change_taken_as_resolved": "7%"}, "dielectric constant κ": {"bar": "missed, with an error in a change of 37% (45% among films), against a bar of 15% and 90% for predicting no change", "least_change_taken_as_resolved": "57%"}, "Tauc gap": {"bar": "missed, with an error in a change of 23%, against a bar of 9% and 39% for predicting no change", "least_change_taken_as_resolved": "26%"}, "mean bond length": {"bar": "missed, with an error in a change of 2.7% among films, against a bar of 2% and 22% for predicting no change", "least_change_taken_as_resolved": "4%"}, "mean coordination number": {"bar": "missed, with an error in a change of 13% (15% among films), against a bar of 10% and 69% for predicting no change", "least_change_taken_as_resolved": "17%"}}}, "known_limit": "In the comparison with measurements, five of nine films with much La or Zr had a calculated κ of 1.6 to 1.8 times the measured one, though two of LaLuO₃ had a third too little. So a rise in κ that comes from adding either may not be real.", "atoms_in_the_cell": {"Al": 21, "Hf": 7, "La": 15, "N": 26, "O": 29}, "density_g_per_cm3": 5.661, "youngs_modulus_gpa": 107.994, "mean_coordination": 5.163, "mean_bond_length_angstrom": 2.212, "formation_energy_ev_per_atom": -2.505, "static_dielectric_constant": 19.787, "refractive_index": 2.174, "tauc_gap_ev": 3.666, "bulk_modulus_gpa": 109.775, "shear_modulus_gpa": 40.416, "electronic_dielectric_constant": 4.511, "hse06_gap_between_levels_at_gamma_ev": 3.441, "failures": [], "structure_from_the_learned_potential": {"cubic_cell_side_angstrom": 11.168, "positions_angstrom": {"Al": [[3.746, 2.418, 6.232], [9.058, 2.759, 1.122], [7.727, 9.361, 3.112], [5.018, 6.455, 5.265], [1.875, 0.568, 4.864], [8.098, 6.406, 8.473], [7.727, 0.268, 5.554], [10.458, 6.1, 6.275], [3.433, 2.463, 10.694], [5.395, 2.432, 8.986], [10.838, 4.434, 3.294], [0.052, 5.586, 8.963], [6.01, 2.867, 0.784], [5.156, 9.127, 1.785], [7.541, 7.069, 5.487], [0.22, 2.885, 9.811], [1.824, 4.9, 0.585], [8.448, 4.665, 10.46], [7.451, 11.167, 0.571], [9.977, 7.319, 3.722], [3.905, 7.048, 2.202]], "Hf": [[9.905, 1.032, 3.471], [8.911, 1.278, 8.427], [0.104, 3.097, 6.306], [1.392, 9.491, 2.683], [4.259, 11.135, 0.013], [7.09, 8.191, 0.071], [5.118, 7.589, 7.92]], "La": [[10.463, 9.901, 6.029], [2.441, 8.031, 10.561], [5.527, 1.413, 3.373], [2.707, 4.727, 8.184], [1.379, 2.051, 1.896], [7.262, 3.542, 6.416], [10.42, 6.885, 0.661], [5.465, 5.628, 10.746], [1.962, 7.767, 6.177], [7.255, 5.516, 2.584], [10.37, 10.662, 0.079], [3.282, 4.261, 3.731], [2.144, 0.057, 8.409], [4.561, 9.67, 5.072], [6.346, 10.618, 8.376]], "N": [[0.418, 3.838, 8.293], [5.615, 9.627, 11.119], [6.974, 1.882, 8.307], [1.288, 4.48, 2.331], [8.222, 7.758, 3.909], [4.948, 3.428, 10.5], [6.022, 1.049, 0.974], [8.24, 9.46, 1.216], [10.793, 4.625, 5.151], [6.876, 7.732, 9.091], [0.709, 6.43, 7.484], [5.942, 9.985, 3.197], [7.599, 3.789, 0.729], [5.733, 7.316, 1.536], [5.955, 7.887, 6.027], [0.177, 11.153, 2.312], [3.791, 6.586, 3.957], [4.238, 1.016, 9.462], [1.884, 9.87, 4.593], [0.998, 5.987, 10.522], [1.802, 3.209, 10.762], [0.088, 1.178, 5.145], [3.27, 8.822, 1.828], [8.629, 10.95, 7.113], [8.659, 6.327, 6.748], [10.088, 2.876, 2.635]], "O": [[10.826, 7.551, 5.251], [3.406, 1.487, 1.011], [3.972, 6.564, 9.312], [4.0, 6.184, 6.719], [9.549, 5.913, 9.5], [3.076, 0.766, 6.265], [3.321, 5.887, 0.964], [6.049, 11.128, 5.982], [9.368, 2.695, 7.069], [9.858, 3.366, 10.711], [7.279, 4.89, 9.084], [4.463, 3.169, 7.671], [7.765, 1.815, 4.688], [0.344, 8.753, 0.06], [2.458, 10.379, 10.489], [8.193, 11.138, 10.047], [2.272, 3.426, 6.061], [8.045, 6.318, 0.303], [8.659, 10.573, 4.2], [0.963, 9.548, 7.486], [4.065, 9.239, 7.8], [4.946, 2.943, 5.081], [10.954, 1.164, 9.42], [2.819, 1.571, 3.717], [5.33, 3.628, 2.305], [8.826, 0.999, 1.312], [0.013, 8.07, 2.687], [6.53, 5.531, 4.932], [9.767, 5.791, 2.791]]}}, "structure_relaxed_by_dft": {"cubic_cell_side_angstrom": 11.152, "positions_angstrom": {"Al": [[3.746, 2.4, 6.219], [9.061, 2.789, 1.115], [7.701, 9.35, 3.079], [5.017, 6.432, 5.275], [1.855, 0.551, 4.855], [8.097, 6.417, 8.457], [7.704, 0.259, 5.509], [10.445, 6.086, 6.281], [3.442, 2.459, 10.682], [5.397, 2.424, 8.964], [10.825, 4.433, 3.297], [0.061, 5.605, 8.956], [6.015, 2.851, 0.781], [5.122, 9.078, 1.761], [7.52, 7.077, 5.49], [0.216, 2.906, 9.8], [1.833, 4.887, 0.58], [8.448, 4.682, 10.442], [7.506, 0.025, 0.566], [9.931, 7.293, 3.738], [3.907, 7.005, 2.209]], "Hf": [[9.852, 1.068, 3.484], [8.91, 1.242, 8.407], [0.12, 3.089, 6.301], [1.361, 9.447, 2.651], [4.257, 11.121, 0.03], [7.068, 8.19, 0.056], [5.106, 7.585, 7.926]], "La": [[10.432, 9.865, 5.98], [2.477, 8.048, 10.579], [5.465, 1.388, 3.348], [2.721, 4.72, 8.194], [1.373, 2.035, 1.879], [7.286, 3.531, 6.398], [10.414, 6.851, 0.684], [5.477, 5.599, 10.727], [1.964, 7.766, 6.202], [7.233, 5.515, 2.589], [10.412, 10.643, 0.086], [3.274, 4.252, 3.729], [2.124, 0.067, 8.4], [4.532, 9.628, 5.02], [6.322, 10.611, 8.328]], "N": [[0.427, 3.855, 8.276], [5.505, 9.531, 11.061], [6.976, 1.873, 8.279], [1.283, 4.472, 2.323], [8.182, 7.753, 3.903], [4.961, 3.415, 10.475], [6.037, 1.024, 0.943], [8.211, 9.467, 1.197], [10.771, 4.616, 5.151], [6.87, 7.73, 9.069], [0.725, 6.425, 7.469], [5.904, 9.957, 3.158], [7.585, 3.791, 0.708], [5.728, 7.28, 1.541], [5.927, 7.889, 6.024], [0.173, 11.138, 2.316], [3.797, 6.56, 3.967], [4.233, 1.016, 9.454], [1.859, 9.837, 4.576], [1.022, 5.992, 10.503], [1.81, 3.207, 10.739], [0.077, 1.177, 5.145], [3.249, 8.765, 1.837], [8.591, 10.916, 7.072], [8.65, 6.33, 6.733], [10.067, 2.896, 2.64]], "O": [[10.802, 7.524, 5.254], [3.452, 1.53, 1.047], [3.964, 6.569, 9.309], [4.019, 6.166, 6.73], [9.549, 5.94, 9.49], [3.049, 0.761, 6.255], [3.334, 5.849, 0.969], [6.008, 11.145, 5.886], [9.376, 2.679, 7.078], [9.882, 3.44, 10.726], [7.291, 4.891, 9.054], [4.452, 3.143, 7.657], [7.825, 1.815, 4.651], [0.41, 8.742, 0.225], [2.393, 10.435, 10.525], [8.196, 11.101, 10.012], [2.269, 3.405, 6.042], [8.031, 6.329, 0.297], [8.622, 10.559, 4.151], [0.917, 9.553, 7.503], [4.004, 9.209, 7.811], [4.94, 2.921, 5.06], [10.916, 1.187, 9.423], [2.811, 1.53, 3.697], [5.333, 3.626, 2.295], [8.858, 1.027, 1.291], [11.125, 8.054, 2.72], [6.532, 5.522, 4.949], [9.739, 5.775, 2.794]]}}, "run_times": ["melt and quench on the learned potential PET-MAD-S 1.6 (with VASP's single points, to correct its pressure), 6 runs (96 to 98 atoms): 6,146 to 6,464 s each on 4 vCPUs (AMD EPYC).", "r²SCAN+rVV10 relaxation in VASP, 6 runs (96 to 98 atoms): 490 to 7,045 s each on 16 vCPUs (AMD EPYC, Intel Xeon).", "r²SCAN response to a field in VASP, 4 runs (96 to 98 atoms): 1,227 to 2,451 s each on 16 vCPUs (AMD EPYC, Intel Xeon).", "r²SCAN+rVV10 force constants in VASP, 4 runs (96 to 98 atoms): 745 to 885 s each on 16 vCPUs (AMD EPYC, Intel Xeon).", "r²SCAN+rVV10 elastic constants in VASP, 6 runs (96 to 98 atoms): 841 to 1,847 s each on 16 vCPUs (AMD EPYC, Intel Xeon).", "HSE06 levels in VASP, 4 runs (96 to 98 atoms): 215 to 323 s each on 16 vCPUs (AMD EPYC, Intel Xeon).", "r²SCAN optical spectrum in VASP, 4 runs (96 to 98 atoms): 524 to 1,201 s each on 16 vCPUs (AMD EPYC, Intel Xeon)."]}